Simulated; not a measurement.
{"series": "Ions by the loss of X from GaPhX2, in the gas", "what_changes": "the ligand X", "about": "These values are gathered from the members' own records, and the series may have further members that aren't given here. A pair of members is compared in the methods that have both. The methods disagree on it if two put it in opposite orders, each by more than any stated margin, and it's otherwise too close to tell if one is within that margin. Signs are counted likewise. A percentage is null where the mean size is within the margin. Agreement between methods doesn't show that they're right.", "quantities": [{"quantity": "the threshold at 0 K of dissociative attachment, with the electron on what is lost, in eV", "methods_and_checks": ["A threshold is the least energy that an electron has to bring for the parts at rest, with no barrier or resonance calculated, and a negative one means that the step gives out energy. Single points in PySCF, in a triple-zeta basis with diffuse functions (quadruple zeta for CCSD(T)), on ωB97X-D3(BJ) structures, with a shared spin–orbit shift and, unless the value is vertical, zero-point energy. A member may never have been made. Each ion has the lowest form that any start reached. Other isomers weren't searched for, and may lie lower. Thresholds of attachment aren't checked against measurements."], "members": [{"member": "e⁻ + GaH2Ph → GaHPh + H⁻ (X = H)", "ωB97M-V": 2.7, "PBE0-D3(BJ)": 2.73, "r²SCAN-D4": 2.68, "B2GP-PLYP-D3(BJ)": 2.88, "CCSD(T)": 2.77}, {"member": "e⁻ + GaMe2Ph → GaMePh + CH3⁻ (X = Me)", "ωB97M-V": 3.24, "PBE0-D3(BJ)": 3.25, "r²SCAN-D4": 3.16, "B2GP-PLYP-D3(BJ)": 3.28, "CCSD(T)": 3.26}, {"member": "e⁻ + GaPhCl2 → GaPhCl + Cl⁻ (X = Cl)", "ωB97M-V": 0.83, "PBE0-D3(BJ)": 0.84, "r²SCAN-D4": 0.8, "B2GP-PLYP-D3(BJ)": 0.89, "CCSD(T)": 0.92}], "agreement": {"margin": 0.05, "all methods": {"on_each_member's_sign": {"agree": 3, "disagree": 0}, "on_each_pair's_order": {"agree": 3, "disagree": 0}}, "PBE0-D3(BJ) against ωB97M-V": {"on_each_member's_sign": {"agree": 3, "disagree": 0}, "on_each_pair's_order": {"agree": 3, "disagree": 0}, "mean_difference": 0.0167, "mean_absolute_difference_as_percent_of_the_mean_size": 0.7, "mean_absolute_difference_in_changes_between_members_as_percent_of_their_mean_size": 0.8}, "r²SCAN-D4 against ωB97M-V": {"on_each_member's_sign": {"agree": 3, "disagree": 0}, "on_each_pair's_order": {"agree": 3, "disagree": 0}, "mean_difference": -0.0433, "mean_absolute_difference_as_percent_of_the_mean_size": 1.9, "mean_absolute_difference_in_changes_between_members_as_percent_of_their_mean_size": 2.5}, "B2GP-PLYP-D3(BJ) against ωB97M-V": {"on_each_member's_sign": {"agree": 3, "disagree": 0}, "on_each_pair's_order": {"agree": 3, "disagree": 0}, "mean_difference": 0.0933, "mean_absolute_difference_as_percent_of_the_mean_size": 4.1, "mean_absolute_difference_in_changes_between_members_as_percent_of_their_mean_size": 5.8}, "CCSD(T) against ωB97M-V": {"on_each_member's_sign": {"agree": 3, "disagree": 0}, "on_each_pair's_order": {"agree": 3, "disagree": 0}, "mean_difference": 0.06, "mean_absolute_difference_as_percent_of_the_mean_size": 2.7, "mean_absolute_difference_in_changes_between_members_as_percent_of_their_mean_size": 2.9}}}, {"quantity": "the threshold at 0 K of dissociative ionisation, in eV", "methods_and_checks": ["A threshold is the least energy that an electron has to bring for the parts at rest, with no barrier or resonance calculated, and a negative one means that the step gives out energy. Single points in PySCF, in a triple-zeta basis with diffuse functions (quadruple zeta for CCSD(T)), on ωB97X-D3(BJ) structures, with a shared spin–orbit shift and, unless the value is vertical, zero-point energy. A member may never have been made. Each ion has the lowest form that any start reached. Other isomers weren't searched for, and may lie lower. The check that follows covers only the members that are marked as within it. On 16 measured thresholds of dissociative ionisation (of halomethanes, three hydrides and three carbonyls), ωB97M-V is off by a mean of 0.25 eV (2.1%), which passes the limit of 3% that was set beforehand, as do its trends."], "members": [{"member": "e⁻ + GaH2Ph → GaHPh⁺ + H + 2 e⁻ (X = H)", "ωB97M-V": 9.7, "PBE0-D3(BJ)": 9.57, "r²SCAN-D4": 9.7, "B2GP-PLYP-D3(BJ)": 9.6, "CCSD(T)": 9.79}, {"member": "e⁻ + GaMe2Ph → GaMePh⁺ + CH3 + 2 e⁻ (X = Me)", "ωB97M-V": 9.1, "PBE0-D3(BJ)": 8.97, "r²SCAN-D4": 8.91, "B2GP-PLYP-D3(BJ)": 9.0, "CCSD(T)": 9.19}, {"member": "e⁻ + GaPhCl2 → GaPhCl⁺ + Cl + 2 e⁻ (X = Cl)", "ωB97M-V": 11.2, "PBE0-D3(BJ)": 11.14, "r²SCAN-D4": 11.23, "B2GP-PLYP-D3(BJ)": 11.14, "CCSD(T)": 11.27}], "agreement": {"margin": 0.05, "all methods": {"on_each_member's_sign": {"agree": 3, "disagree": 0}, "on_each_pair's_order": {"agree": 3, "disagree": 0}}, "PBE0-D3(BJ) against ωB97M-V": {"on_each_member's_sign": {"agree": 3, "disagree": 0}, "on_each_pair's_order": {"agree": 3, "disagree": 0}, "mean_difference": -0.107, "mean_absolute_difference_as_percent_of_the_mean_size": 1.1, "mean_absolute_difference_in_changes_between_members_as_percent_of_their_mean_size": 3.3}, "r²SCAN-D4 against ωB97M-V": {"on_each_member's_sign": {"agree": 3, "disagree": 0}, "on_each_pair's_order": {"agree": 3, "disagree": 0}, "mean_difference": -0.0533, "mean_absolute_difference_as_percent_of_the_mean_size": 0.7, "mean_absolute_difference_in_changes_between_members_as_percent_of_their_mean_size": 10.5}, "B2GP-PLYP-D3(BJ) against ωB97M-V": {"on_each_member's_sign": {"agree": 3, "disagree": 0}, "on_each_pair's_order": {"agree": 3, "disagree": 0}, "mean_difference": -0.0867, "mean_absolute_difference_as_percent_of_the_mean_size": 0.9, "mean_absolute_difference_in_changes_between_members_as_percent_of_their_mean_size": 1.9}, "CCSD(T) against ωB97M-V": {"on_each_member's_sign": {"agree": 3, "disagree": 0}, "on_each_pair's_order": {"agree": 3, "disagree": 0}, "mean_difference": 0.0833, "mean_absolute_difference_as_percent_of_the_mean_size": 0.8, "mean_absolute_difference_in_changes_between_members_as_percent_of_their_mean_size": 1.0}}}, {"quantity": "the threshold at 0 K of dissociative attachment, with the electron on what remains, in eV", "methods_and_checks": ["A threshold is the least energy that an electron has to bring for the parts at rest, with no barrier or resonance calculated, and a negative one means that the step gives out energy. Single points in PySCF, in a triple-zeta basis with diffuse functions (quadruple zeta for CCSD(T)), on ωB97X-D3(BJ) structures, with a shared spin–orbit shift and, unless the value is vertical, zero-point energy. A member may never have been made. Each ion has the lowest form that any start reached. Other isomers weren't searched for, and may lie lower. Thresholds of attachment aren't checked against measurements."], "members": [{"member": "e⁻ + GaH2Ph → GaHPh⁻ + H (X = H)", "ωB97M-V": 2.09, "PBE0-D3(BJ)": 2.06, "r²SCAN-D4": 2.1, "B2GP-PLYP-D3(BJ)": 2.11, "CCSD(T)": 2.08}, {"member": "e⁻ + GaMe2Ph → GaMePh⁻ + CH3 (X = Me)", "ωB97M-V": 2.01, "PBE0-D3(BJ)": 2.01, "r²SCAN-D4": 1.86, "B2GP-PLYP-D3(BJ)": 2.01, "CCSD(T)": 1.97}, {"member": "e⁻ + GaPhCl2 → GaPhCl⁻ + Cl (X = Cl)", "ωB97M-V": 2.2, "PBE0-D3(BJ)": 2.29, "r²SCAN-D4": 2.33, "B2GP-PLYP-D3(BJ)": 2.26, "CCSD(T)": 2.21}], "agreement": {"margin": 0.05, "all methods": {"on_each_member's_sign": {"agree": 3, "disagree": 0}, "on_each_pair's_order": {"agree": 2, "disagree": 0, "too_close_to_tell": 1}}, "PBE0-D3(BJ) against ωB97M-V": {"on_each_member's_sign": {"agree": 3, "disagree": 0}, "on_each_pair's_order": {"agree": 2, "disagree": 0, "too_close_to_tell": 1}, "mean_difference": 0.02, "mean_absolute_difference_as_percent_of_the_mean_size": 1.9, "mean_absolute_difference_in_changes_between_members_as_percent_of_their_mean_size": 63.2}, "r²SCAN-D4 against ωB97M-V": {"on_each_member's_sign": {"agree": 3, "disagree": 0}, "on_each_pair's_order": {"agree": 3, "disagree": 0}, "mean_difference": -0.00333, "mean_absolute_difference_as_percent_of_the_mean_size": 4.6, "mean_absolute_difference_in_changes_between_members_as_percent_of_their_mean_size": 147.4}, "B2GP-PLYP-D3(BJ) against ωB97M-V": {"on_each_member's_sign": {"agree": 3, "disagree": 0}, "on_each_pair's_order": {"agree": 3, "disagree": 0}, "mean_difference": 0.0267, "mean_absolute_difference_as_percent_of_the_mean_size": 1.3, "mean_absolute_difference_in_changes_between_members_as_percent_of_their_mean_size": 31.6}, "CCSD(T) against ωB97M-V": {"on_each_member's_sign": {"agree": 3, "disagree": 0}, "on_each_pair's_order": {"agree": 3, "disagree": 0}, "mean_difference": -0.0133, "mean_absolute_difference_as_percent_of_the_mean_size": 1.0, "mean_absolute_difference_in_changes_between_members_as_percent_of_their_mean_size": 26.3}}}]}